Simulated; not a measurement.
{"formula": "LiTl2CoF6", "space_group": "Immm", "property": "band gap", "method": {"name": "HSE06, without phonons or spin–orbit coupling, but for the values that name the coupling", "program": "dft", "known_error": "In our tests on 44 magnetic insulators of 3d metals, HSE06 missed the measured gap, mostly an edge of absorption, by 0.7 eV on average, and was usually too wide."}, "notes": ["Whether the gap is direct is judged in the zone of the magnetic cell, which is twice as large as the crystal's primitive cell and folds its bands.", "That is with the moments along c, and is only an estimate, since a magnet's band edges may be other states in the two methods.", "The remaining notes are on the crystal's structure and ground state.", "r²SCAN+U can choose the wrong magnetic order, or give one to a crystal that really has none.", "With a U, an order of the d orbitals can distort a crystal far more than it really does."], "caution": "The crystal's structure or ground state is in some doubt; see the notes after the results.", "structure": {"cell": {"a": 5.798, "b": 5.829, "c": 8.171}, "sites": [["Li", "2a", 0, 0, 0], ["Tl", "4j", 0.5, 0, 0.2508], ["Co", "2c", 0.5, 0.5, 0], ["F", "4i", 0, 0, 0.2586], ["F", "8n", 0.2692, 0.2629, 0]], "relaxed_in": "r²SCAN+U (U = 2.3 eV on Co)", "starting_structure": "a calculated one from the Open Quantum Materials Database"}, "values": {"band_gap_eV": 1.97, "gap_type": "indirect", "least_direct_gap_eV": 2.07, "band_gap_with_spin_orbit_eV": 1.96, "sizes_of_the_largest_moments_within_atomic_spheres_μB": {"Co": 3.21, "F": 0.11}}, "ground_state": {"method": "r²SCAN+U", "program": "dft", "energy_above_hull_meV_per_atom": 47, "band_gap_eV": 0.99, "band_gap_with_spin_orbit_eV": 0.98, "magnetic_order": "antiferromagnetic"}, "notes_on_the_results": {"notes": ["The gap with spin–orbit coupling is HSE06's, less the 0.01 eV that the coupling takes from the gap in r²SCAN+U on this structure.", "The remaining notes are on the crystal's structure and ground state.", "The crystal's structure is within 0.1 Å of space group Fm-3m.", "The crystal's relaxation began in space group Fm-3m with 10 atoms in the primitive cell, and didn't keep that symmetry.", "Another structure of this formula, one from OQMD in space group R-3m, lies 7 meV per atom below the crystal."]}, "run_times": {"this_property": ["HSE06 single point with band energies (20 atoms, 24 k-points, bands at 5 k-points, spin-polarised): 30 s on 16 vCPUs (Intel Xeon)."]}}